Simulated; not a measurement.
{"material": "amorphous Zr₆₈P₁₉Si₈Pt₅", "nominal_atomic_percent": {"P": 19.0, "Pt": 5.0, "Si": 8.0, "Zr": 68.0}, "how_its_cells_were_made": "The learned potential PET-MAD-S 1.6 cooled 6 melts of about 100 atoms (starting temperature 2500 to 2800 K) at 28 to 31 K/ps, with its pressure corrected to DFT's, to 45% of their starting temperature, and then to 300 K in a few ps. VASP, in r²SCAN at one k-point, without spin, then relaxed each glass's atoms and volume at 0 K. So fast a quench leaves more disorder than a real glass has, and the composition may really crystallise or unmix.", "cell": "Number 2 of 6. One cell's values scatter about the glass's.", "atoms_in_the_cell": {"P": 20, "Pt": 5, "Si": 8, "Zr": 70}, "structure": {"method": "A learned potential's quench, relaxed in r²SCAN by VASP.", "cubic_cell_side_angstrom": 12.724, "positions_angstrom": {"P": [[9.44, 3.08, 3.99], [1.41, 3.43, 10.63], [3.24, 0.48, 12.68], [12.02, 8.17, 4.22], [10.98, 12.17, 5.77], [9.61, 10.95, 2.45], [2.7, 4.08, 6.86], [7.34, 7.81, 2.58], [4.3, 11.09, 10.09], [9.87, 7.86, 12.67], [0.19, 0.36, 2.14], [3.62, 7.01, 4.08], [9.43, 10.53, 9.76], [4.74, 1.69, 8.85], [10.8, 1.51, 8.83], [11.83, 4.6, 6.67], [6.15, 5.12, 5.4], [11.82, 7.11, 9.55], [12.31, 11.07, 12.61], [7.34, 0.24, 9.36]], "Pt": [[7.62, 1.34, 6.26], [0.69, 4.78, 3.15], [10.86, 4.96, 1.69], [3.89, 6.68, 9.63], [7.53, 5.61, 10.9]], "Si": [[4.63, 3.85, 1.75], [2.69, 8.81, 6.42], [6.41, 7.81, 10.22], [3.04, 1.14, 4.2], [8.85, 6.65, 7.51], [8.93, 3.71, 11.3], [4.6, 10.94, 3.23], [7.49, 11.28, 5.8]], "Zr": [[0.12, 0.01, 7.59], [4.14, 8.74, 11.45], [9.68, 10.44, 12.45], [11.71, 2.53, 2.85], [5.52, 0.74, 11.18], [3.77, 4.0, 9.31], [7.22, 10.35, 3.14], [5.47, 3.05, 6.75], [0.53, 4.11, 0.44], [6.86, 3.14, 3.52], [4.73, 8.53, 2.02], [2.13, 10.78, 8.4], [0.87, 5.38, 8.54], [9.25, 7.81, 10.07], [7.17, 8.43, 0.06], [6.93, 10.58, 10.46], [5.01, 11.07, 0.32], [10.84, 5.45, 4.34], [2.41, 11.84, 2.11], [3.02, 11.38, 5.52], [5.11, 5.9, 12.2], [9.83, 8.27, 2.5], [9.89, 9.92, 5.11], [6.64, 3.22, 0.01], [10.65, 0.21, 0.94], [0.43, 2.69, 8.29], [5.63, 0.29, 4.75], [3.7, 4.02, 4.35], [0.86, 3.1, 5.19], [7.79, 7.23, 5.12], [12.19, 10.41, 2.44], [10.74, 2.14, 6.15], [11.54, 2.86, 11.04], [6.5, 5.83, 8.29], [7.68, 12.6, 1.05], [0.67, 1.08, 12.45], [0.44, 0.2, 4.59], [4.05, 6.33, 6.64], [11.27, 7.34, 6.86], [12.56, 7.11, 1.74], [1.95, 10.98, 11.48], [8.41, 4.12, 6.26], [2.02, 9.02, 3.65], [2.08, 2.35, 2.11], [3.42, 3.12, 12.25], [7.9, 9.27, 7.71], [2.97, 1.42, 6.9], [9.27, 12.29, 7.77], [9.22, 2.65, 1.18], [1.23, 6.41, 5.39], [11.74, 12.22, 10.38], [5.73, 5.92, 2.95], [0.22, 9.98, 6.01], [12.22, 8.71, 11.63], [1.71, 6.2, 11.41], [8.97, 0.91, 11.1], [4.74, 9.01, 8.33], [10.87, 5.7, 11.68], [8.33, 5.68, 1.02], [9.07, 0.36, 4.06], [11.58, 9.73, 8.62], [5.0, 1.12, 1.88], [2.77, 5.92, 1.77], [5.53, 12.11, 7.75], [1.55, 8.09, 8.82], [7.19, 2.85, 9.18], [2.57, 0.81, 9.94], [10.15, 4.57, 8.82], [1.91, 8.89, 0.76], [5.28, 9.29, 5.32]]}}, "density": {"method": "The volume that VASP's r²SCAN gave after the learned potential's quench.", "known_error": "Against 31 measured amorphous metals it was 3% high on average, and its root-mean-square error in a change was 9%.", "g_per_cm3": 6.61}, "resistivity": {"method": "Calculated by the Kubo–Greenwood formula, in r²SCAN without spin, by our plane-wave PAW DFT code, at 500 eV on a shifted 3×3×3 mesh. The formula's delta function is broadened to a half-width of 0.1 eV at 1/e of its height. The conductivity is averaged over the axes. The structure is VASP's relaxed one, with no thermal motion, so the temperature enters only by the Fermi function. Spin–orbit coupling, localisation beyond the cell, and a real sample's impurities, voids and surfaces are left out.", "known_error": "It narrowly missed our bar on 93 measured amorphous metals with under 40% of Mn, Fe and Co. It was about 10% low on average, and the root-mean-square error of the logarithm was 26% (32% among films), against 53% for one constant. By a split made afterwards, the 71 that are based on transition metals give 21% against 28%, with 83% of clearly different pairs in the right order, where our bar is 85%. All ten that measure over 300 µΩ cm came out at 0.4 to 0.7 of that. Only one of the 93 held nitrogen, and none was a boride or phosphide of an early transition metal.", "at_300_k_microohm_cm": 190.0, "at_other_broadenings_microohm_cm": {"0.05 eV": 196.0, "0.2 eV": 186.0, "0.4 eV": 182.0}, "notes_on_the_results": {"cautions": ["Among the checked alloys that were calculated at 100 to 200 µΩ cm, one constant did as well as this method (22%), so a small difference from another such alloy may not be real."]}}, "density_of_states": {"method": "Our sums over the same levels, in r²SCAN without spin, by our plane-wave PAW DFT code, each broadened by exp(−x²/s²) with s = 0.15 eV, and counting both spins.", "known_error": "It wasn't checked against measurements. A measured Sommerfeld coefficient is larger than the bare one, by the electrons' coupling to vibrations and spins.", "at_the_fermi_level_per_ev_and_atom": 0.74}, "run_times": ["r²SCAN ground state and Kubo–Greenwood sums in our DFT code (103 atoms): 273 s on 16 vCPUs (AMD EPYC)."]}